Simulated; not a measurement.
{"material": "amorphous SiO₂/largely crystalline HfO₂ with an oxide layer of 50% Nd and 50% U, at 3.6×10¹⁴ cations/cm²", "family": "thinner and thicker dipole layers between amorphous silica and largely crystalline hafnia", "design": {"dopant": "U", "codopant": "Nd", "share": 50, "cations": 4}, "added_cations_1e14_per_cm2": {"Nd": 1.81, "U": 1.81}, "method": "Learned potentials made this structure. NEP89 quenched the two films, and PET-MAD relaxed them, and then, with every mass set to 25 u, melted the middle of the stack at 5000 K, held it at 3200 K for 4.5 ps, cooled it to 1400 K in 9 ps and then to 100 K, and relaxed it. r²SCAN in our DFT code at 500 eV (PAW, Γ point, dipole correction) then relaxed it for up to 12 steps, towards 0.12 eV/Å. Atoms tagged 0 stayed where the potentials put them, and those tagged 2 moved as one body. The undoped stacks' and crystalline oxides' values were calculated beforehand in our DFT code, with the same PAW files. A threshold shift is the vacuum step of a blank, which is the same stack with a layer of HfO₂, less this stack's. The learned potential is poor for open 4f shells, so it melted La in place of Nd, and only the DFT relaxation tells the two apart. There Nd is trivalent, with its 4f electrons held in the core, so their levels are left out of the gap. The blank's layer has as many cations as this one. What HSE06 adds to the blank is taken from a blank with eight. No cell was tested for whether bonds still join the silica to the hafnia.", "check_against_measurements": "At this dose the method failed its check. With La, Al and Y, mean shifts from the blank were 0.165 V off, where predicting no shift gives 0.166, though the three came out in the measured order. From the stack with no layer, which wasn't the check's zero, they were 0.05 V off. The measured values were interpolated or scaled from other doses, and the other elements and quantities are unchecked at this one. No measured shift was compared for Nd. No measured shift was compared for U.", "limits": "There is no silicon channel, gate metal or fixed charge, and the layer was put at the interface by hand. The potentials have no explicit long-range electrostatics. PET-MAD's energies favour large dipoles more than r²SCAN's do, so it probably exaggerates differences between layers. The slab's free faces can set its gap. The melt's height is fixed by an assumed volume for each oxide, which the added thickness mostly repeats.", "note": "This is one small glass. Its step scatters from glass to glass by 0.6 to 1.2 V, depending on the layer, so only the mean of many is a prediction. A state's shares are as our DFT code divides it among the atoms, and another division would give other shares.", "caution": "Some of these results are doubtful; see the notes after them.", "zero_of_the_shifts": "The blank only adds HfO₂ to HfO₂, which should shift nothing, yet its vacuum step lies 0.21 ± 0.05 V from that of the stack with no layer, for an unknown cause. So the zero of these shifts is unsure by about that much, and those from the blank were mostly more negative than the measured ones.", "threshold_shift_of_all_cells_V": {"mean": -0.228, "standard_error": 0.063, "cells": 125, "mean_from_the_stack_with_no_layer": -0.016}, "r2SCAN": {"vacuum_step_hafnia_less_silica_eV": -0.598, "slab_gap_eV": 0.878, "highest_filled_state_shares": {"O": 0.95, "Si": 0.0, "Hf": 0.05, "Nd": 0.0, "U": 0.0}, "lowest_empty_state_shares": {"O": 0.08, "Si": 0.0, "Hf": 0.0, "Nd": 0.0, "U": 0.92}, "threshold_shift_V": -1.063, "largest_force_left_eV_per_angstrom": 0.105, "dopants": {"Nd": {"effective_coordination_number": 5.86, "oxygen_bond_angstrom": 2.397, "share_of_its_oxygens_on_Si": 0.4, "share_of_its_oxygens_on_Hf": 0.7}, "U": {"effective_coordination_number": 3.78, "oxygen_bond_angstrom": 1.959, "share_of_its_oxygens_on_Si": 0.22, "share_of_its_oxygens_on_Hf": 0.56}}, "Si_O_Si_bridges": 42, "oxygens_on_one_Si": 12, "O_O_bonds": 0}, "structure_from_the_learned_potentials": {"cell_angstrom": [10.5, 10.5, 28.0], "elements": "O Si O O O O Si O O O Si O O O Si O O Si O Si O Si O O O Si O Si Si O Si Si O O O O Si O O O O O Si O O O O O Si Si Si Si O O O O O O O O Si O O Si Si Si O O Si O Si O O Hf O Hf Hf Hf Hf O Hf O Hf Hf O O Hf O Hf O Hf O Hf O O Hf O O O Hf O Hf O O O O O O O O O O Hf O O O O O O O O O O O Hf Hf Hf O Hf O O Hf O O O O Hf O Hf O Hf O O O Nd O O O O U O O O O U Nd O", "tags": "0101000010011010010001010111010000100011110111101101010110111110100100111122112212211212121122221111122122211221212221111222122111121211122221211111111111111", "positions_angstrom": [[2.121, 7.28, 5.069], [6.366, 8.812, 9.804], [10.264, 1.556, 7.804], [4.002, 4.455, 14.92], [2.691, 8.242, 7.559], [8.355, 8.876, 6.624], [4.831, 10.38, 5.953], [0.05, 10.174, 5.844], [6.941, 3.385, 9.64], [6.27, 8.581, 8.192], [0.687, 0.964, 6.581], [0.871, 4.14, 11.915], [1.44, 2.654, 9.767], [10.127, 7.461, 5.44], [2.306, 7.534, 10.96], [0.096, 8.623, 7.856], [5.405, 4.219, 6.219], [6.263, 4.897, 9.591], [1.073, 3.748, 7.409], [0.381, 2.865, 8.564], [3.674, 9.359, 5.375], [1.603, 2.826, 11.373], [3.021, 3.514, 5.546], [7.713, 9.514, 10.404], [0.8, 4.905, 5.085], [5.222, 6.541, 11.589], [10.257, 0.221, 14.161], [8.383, 4.126, 10.088], [0.868, 6.426, 5.653], [7.774, 5.585, 9.581], [1.425, 3.586, 5.834], [3.498, 0.993, 8.176], [4.831, 1.484, 5.479], [4.603, 10.494, 7.545], [3.186, 2.86, 11.824], [6.742, 6.724, 6.462], [9.913, 8.779, 6.394], [4.023, 2.496, 7.778], [5.426, 2.105, 13.386], [2.567, 9.116, 10.896], [8.888, 0.891, 11.961], [3.661, 6.788, 11.299], [6.857, 8.356, 6.706], [5.134, 9.72, 10.269], [5.514, 5.018, 11.04], [9.638, 3.633, 9.252], [6.143, 7.451, 10.632], [1.055, 6.288, 7.272], [3.726, 10.222, 10.804], [10.482, 7.775, 12.794], [1.317, 7.613, 8.162], [8.376, 9.851, 11.856], [0.813, 2.128, 5.431], [9.745, 8.953, 12.005], [2.126, 0.716, 7.323], [0.896, 1.57, 12.146], [7.288, 1.449, 15.258], [6.137, 9.443, 5.71], [8.589, 4.193, 11.693], [1.564, 7.079, 9.622], [3.89, 1.851, 12.903], [9.375, 6.634, 13.131], [1.208, 7.117, 12.033], [5.452, 5.758, 6.832], [10.048, 1.346, 13.029], [3.242, 7.932, 6.041], [4.287, 6.706, 6.226], [3.266, 0.826, 9.735], [4.372, 2.923, 6.235], [5.309, 5.519, 8.439], [1.399, 6.823, 15.083], [7.4, 9.606, 13.13], [7.912, 1.989, 19.144], [6.672, 5.862, 17.762], [2.428, 3.366, 20.91], [4.178, 4.781, 21.396], [4.797, 7.892, 15.857], [0.182, 0.179, 16.077], [4.178, 10.028, 21.409], [5.932, 5.893, 21.115], [5.738, 9.538, 18.536], [9.426, 3.363, 20.914], [0.678, 4.778, 21.396], [3.241, 0.707, 17.817], [1.862, 4.818, 17.145], [2.427, 0.641, 21.113], [9.518, 8.789, 18.722], [4.176, 8.654, 22.881], [2.527, 3.684, 18.728], [7.674, 3.405, 22.868], [8.536, 3.088, 16.08], [9.462, 1.44, 17.027], [9.428, 2.112, 22.497], [2.427, 8.614, 20.926], [4.174, 3.409, 22.866], [0.679, 10.026, 21.409], [9.586, 2.693, 13.848], [0.244, 7.279, 18.937], [5.419, 1.186, 18.203], [10.48, 5.661, 17.9], [3.451, 2.629, 17.086], [7.68, 4.778, 21.399], [0.677, 6.212, 22.926], [9.49, 3.842, 17.619], [4.178, 0.97, 22.926], [5.925, 3.368, 20.912], [5.925, 8.616, 20.926], [5.481, 7.558, 17.9], [8.483, 4.713, 14.836], [0.678, 0.968, 22.927], [0.68, 3.407, 22.866], [1.666, 1.864, 18.7], [2.428, 7.359, 22.505], [4.408, 4.286, 19.149], [7.683, 6.212, 22.929], [9.428, 0.635, 21.118], [5.93, 0.641, 21.115], [0.037, 10.433, 19.075], [0.742, 4.463, 19.364], [6.831, 9.054, 15.816], [9.611, 9.13, 16.696], [9.429, 5.891, 21.111], [9.426, 8.612, 20.924], [4.178, 6.214, 22.925], [9.853, 2.012, 18.982], [7.676, 10.026, 21.411], [5.928, 2.116, 22.496], [8.438, 6.675, 17.584], [6.215, 2.924, 18.847], [7.653, 9.579, 19.172], [3.899, 0.369, 12.254], [2.429, 2.117, 22.495], [3.969, 9.96, 19.308], [2.426, 5.893, 21.11], [2.916, 7.222, 15.51], [3.011, 1.855, 14.25], [9.901, 4.624, 13.146], [7.678, 0.967, 22.931], [9.429, 7.359, 22.505], [0.678, 8.654, 22.881], [5.93, 7.362, 22.506], [6.757, 3.798, 16.916], [7.673, 8.653, 22.882], [6.189, 6.333, 15.754], [6.144, 4.526, 13.977], [4.621, 9.764, 16.749], [0.229, 6.68, 16.194], [2.014, 10.35, 16.582], [4.844, 9.214, 14.202], [6.103, 0.08, 14.623], [1.223, 5.358, 14.323], [0.912, 2.526, 15.749], [5.614, 6.543, 13.13], [0.67, 8.098, 14.249], [2.409, 3.563, 15.388], [8.511, 7.506, 15.312], [7.297, 4.757, 19.278]]}, "structure_after_r2SCAN": {"cell_angstrom": [10.5, 10.5, 28.0], "elements": "O Si O O O O Si O O O Si O O O Si O O Si O Si O Si O O O Si O Si Si O Si Si O O O O Si O O O O O Si O O O O O Si Si Si Si O O O O O O O O Si O O Si Si Si O O Si O Si O O Hf O Hf Hf Hf Hf O Hf O Hf Hf O O Hf O Hf O Hf O Hf O O Hf O O O Hf O Hf O O O O O O O O O O Hf O O O O O O O O O O O Hf Hf Hf O Hf O O Hf O O O O Hf O Hf O Hf O O O Nd O O O O U O O O O U Nd O", "tags": "0101000010011010010001010111010000100011110111101101010110111110100100111122112212211212121122221111122122211221212221111222122111121211122221211111111111111", "positions_angstrom": [[2.121, 7.28, 5.069], [6.292, 8.776, 9.798], [10.264, 1.556, 7.804], [3.863, 4.31, 15.0], [2.691, 8.242, 7.559], [8.355, 8.876, 6.624], [4.831, 10.38, 5.953], [0.05, 10.174, 5.844], [6.869, 3.387, 9.624], [6.27, 8.581, 8.192], [0.687, 0.964, 6.581], [0.722, 4.093, 11.922], [1.393, 2.633, 9.795], [10.127, 7.461, 5.44], [2.182, 7.612, 11.037], [0.096, 8.623, 7.856], [5.405, 4.219, 6.219], [6.222, 4.911, 9.629], [1.073, 3.748, 7.409], [0.381, 2.865, 8.564], [3.674, 9.359, 5.375], [1.502, 2.802, 11.405], [3.021, 3.514, 5.546], [7.626, 9.52, 10.355], [0.8, 4.905, 5.085], [5.1, 6.558, 11.614], [10.195, 0.071, 14.16], [8.334, 4.075, 10.078], [0.868, 6.426, 5.653], [7.745, 5.571, 9.657], [1.425, 3.586, 5.834], [3.498, 0.993, 8.176], [4.831, 1.484, 5.479], [4.603, 10.494, 7.545], [3.073, 2.892, 11.868], [6.742, 6.724, 6.462], [9.913, 8.779, 6.394], [4.023, 2.496, 7.778], [5.393, 2.316, 13.299], [2.473, 9.197, 11.037], [8.895, 0.803, 11.933], [3.536, 6.838, 11.356], [6.857, 8.356, 6.706], [4.999, 9.616, 10.202], [5.415, 5.039, 11.054], [9.598, 3.623, 9.22], [6.074, 7.43, 10.664], [1.055, 6.288, 7.272], [3.683, 10.238, 10.815], [10.26, 7.664, 12.899], [1.317, 7.613, 8.162], [8.176, 9.856, 11.845], [0.813, 2.128, 5.431], [9.35, 8.788, 12.228], [2.126, 0.716, 7.323], [0.867, 1.519, 12.203], [6.98, 1.123, 15.305], [6.137, 9.443, 5.71], [8.499, 4.056, 11.689], [1.539, 7.156, 9.648], [3.892, 1.915, 12.875], [9.228, 6.447, 13.237], [1.012, 7.206, 12.042], [5.452, 5.758, 6.832], [10.008, 1.221, 13.053], [3.242, 7.932, 6.041], [4.287, 6.706, 6.226], [3.234, 0.834, 9.733], [4.372, 2.923, 6.235], [5.309, 5.519, 8.439], [1.207, 6.623, 15.147], [6.966, 9.839, 12.927], [7.632, 1.735, 19.067], [6.424, 5.584, 17.785], [2.107, 3.052, 20.947], [3.857, 4.466, 21.433], [4.659, 7.653, 15.807], [-0.049, -0.127, 16.098], [3.857, 9.713, 21.446], [5.611, 5.578, 21.153], [5.435, 9.261, 18.619], [9.106, 3.048, 20.951], [0.357, 4.464, 21.433], [2.962, 0.434, 17.876], [1.624, 4.552, 17.203], [2.106, 0.326, 21.15], [9.207, 8.505, 18.741], [3.856, 8.34, 22.918], [2.233, 3.392, 18.787], [7.353, 3.091, 22.906], [8.211, 2.841, 16.088], [9.278, 1.236, 16.962], [9.108, 1.798, 22.535], [2.106, 8.3, 20.963], [3.853, 3.094, 22.904], [0.358, 9.712, 21.446], [9.495, 2.535, 13.889], [-0.037, 7.016, 18.978], [5.082, 0.906, 18.344], [10.245, 5.398, 17.944], [3.236, 2.391, 17.151], [7.359, 4.464, 21.436], [0.356, 5.898, 22.964], [9.198, 3.63, 17.565], [3.857, 0.655, 22.963], [5.604, 3.054, 20.949], [5.604, 8.301, 20.963], [5.26, 7.31, 17.857], [8.2, 4.481, 14.84], [0.358, 0.654, 22.965], [0.36, 3.092, 22.904], [1.425, 1.556, 18.714], [2.107, 7.045, 22.542], [4.099, 4.003, 19.204], [7.362, 5.898, 22.967], [9.107, 0.321, 21.155], [5.609, 0.326, 21.153], [-0.318, 10.181, 19.052], [0.401, 4.105, 19.382], [6.572, 8.711, 15.426], [9.288, 8.872, 16.696], [9.108, 5.576, 21.149], [9.105, 8.298, 20.962], [3.857, 5.899, 22.962], [9.559, 1.766, 18.972], [7.356, 9.712, 21.448], [5.607, 1.802, 22.534], [8.196, 6.409, 17.633], [5.89, 2.66, 18.879], [7.347, 9.279, 19.21], [4.04, 0.442, 12.209], [2.108, 1.802, 22.532], [3.625, 9.62, 19.317], [2.106, 5.578, 21.148], [2.733, 7.016, 15.541], [3.098, 1.701, 14.269], [9.752, 4.449, 13.19], [7.357, 0.653, 22.968], [9.108, 7.044, 22.542], [0.357, 8.339, 22.918], [5.609, 7.047, 22.544], [6.465, 3.534, 16.948], [7.352, 8.338, 22.92], [6.027, 6.072, 15.771], [5.968, 4.484, 13.927], [4.551, 9.539, 16.721], [0.026, 6.436, 16.247], [1.777, 10.031, 16.63], [4.423, 9.124, 14.173], [5.735, -0.102, 14.562], [1.059, 5.168, 14.361], [0.875, 2.25, 15.738], [5.446, 6.553, 13.172], [0.457, 7.927, 14.362], [2.312, 3.352, 15.441], [8.316, 7.152, 15.406], [6.989, 4.482, 19.311]]}, "notes_on_the_results": {"known_limit": "Where our DFT code holds a lanthanide's 4f shell in the core, it uses pslibrary's PAW files with an added f projector. That projector was set by agreement with VASP, so a repeat in VASP isn't wholly independent. "}, "run_times": ["melt and quench of 2 cells with the learned potential PET-MAD, 64 runs (157 atoms): 1,991 to 5,179 s each on 4 vCPUs (AMD EPYC, Intel Xeon).", "r²SCAN relaxation in our DFT code, 126 runs (157 atoms): 367 to 2,082 s each on 16 vCPUs (AMD EPYC, Intel Xeon).", "HSE06 single point in our DFT code, 4 runs (157 atoms): 545 to 947 s each on 16 vCPUs (AMD EPYC)."]}